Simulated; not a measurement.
{"formula": "Ca4ZnAl", "space_group": "P4/mmm", "property": "orbital make-up of the electronic states", "method": {"name": "r²SCAN, with Löwdin's projections of the states", "program": "our DFT code", "known_error": "In our tests on 61 crystals, our DFT code and VASP agreed within 0.05 eV on a centre and 1 point on a share nine times in ten, but another choice of orbitals often changes a share by 10 to 60% of itself, and typically moves a centre by 0.1 eV, or by 0.3 for an early metal's d and 0.7 for a metal's p."}, "notes": ["Our DFT code projects the states on free atoms' orbitals, made orthogonal by Löwdin's method, and our own script averages over energy, so counts and shares are approximate.", "A shell's centre is the mean energy of the middle 80% of its filled states, over all its element's atoms, and its marks are the means around their 10% and 90% points. Its count includes its share of the bonds, so a formally empty shell has one too.", "In our tests against measurement (in arXiv:1505.05245 and arXiv:2007.11150), r²SCAN put the d states of Zn and Cd 1.6 to 3.2 eV too high.", "Energies are from the Fermi level, and states are counted down to −17 eV. A shell may have gaps between its marks, so its centre is a mean and needn't be a level. Weight in a distant band can pull a mark far out, and the centre too.", "Densities of states are of both spins, and are converged to about 5%, except beside narrow peaks and in dips. Those at the Fermi level are averaged over about 0.1 eV, so beside a steep edge they take in its tail.", "The rest of the states lies in shells that aren't named, such as most elements' outer s, or in no orbital, as between the atoms. Most metals' empty p shells aren't projected on, so their neighbours' counts and shares take in part of that weight.", "The empty d shell of Ca is projected on for the shares, and not for the counts.", "The d shell of Ca is wide enough to take in part of the neighbours' states, so its weight at the Fermi level can be too high."], "caution": "The crystal's structure or ground state is in some doubt; see the notes after the results.", "values": {"filled_shells": {"Zn 3d": {"electrons_per_atom": 10.0, "centre_eV": -7.13, "lower_mark_eV": -7.2, "upper_mark_eV": -7.1}, "Al 3p": {"electrons_per_atom": 3.1, "centre_eV": -1.35, "lower_mark_eV": -3.4, "upper_mark_eV": -0.3}}, "states_at_the_fermi_level_per_eV_per_atom": 0.75, "mean_states_per_eV_per_atom_in_ranges_from_the_fermi_level": {"−1.5 to 0 eV": 0.66, "−0.3 to 0 eV": 0.72, "0 to 0.3 eV": 0.62, "0 to 1.5 eV": 0.78}, "shares_at_the_fermi_level_percent": {"Ca 3d": 57, "Al 3p": 13, "the rest": 29}, "states_at_the_fermi_level_per_eV_per_atom_of_its_element": {"Ca 3d": 0.64, "Zn 3d": 0.008, "Al 3p": 0.58}}, "structure": {"cell": {"a": 3.7, "c": 13.479}, "sites": [["Ca", "2g", 0, 0, 0.3611], ["Ca", "2h", 0.5, 0.5, 0.1316], ["Zn", "1a", 0, 0, 0], ["Al", "1d", 0.5, 0.5, 0.5]], "relaxed_in": "r²SCAN", "starting_structure": "a calculated one from the Alexandria database"}, "ground_state": {"method": "r²SCAN", "program": "our DFT code", "energy_above_hull_meV_per_atom": 33, "magnetic_order": "ferromagnetic", "kind_of_order_is_decided_in_this_method": false}, "notes_on_the_results": {"notes": ["Within 1.5 eV of the Fermi level the density of states, per eV and atom and averaged over about 0.1 eV, is highest (1.29) at +1.35 eV. Within 1.5 eV of the Fermi level it is lowest (0.46) at the lower end of that range.", "The remaining notes are on the crystal's structure and ground state.", "The magnetic order is undecided, since the lowest states are too close to rank with confidence. DFT often gives a metal weak moments that the real one lacks, so this one's may not be real."]}, "run_times": {"this_property": ["Our DFT code, r²SCAN single point with density of states, 2 runs (6 atoms, 300 k-points, 1,620-point k-mesh for the density of states, spin-polarised): 22 to 23 s each on 16 vCPUs (AMD EPYC).", "Of these, the runs added for the analysis of the shells (methods run: r²SCAN) used 5.9 vCPU-minutes.", "Of these, the runs added for the analysis of the Fermi level (methods run: r²SCAN) used 6.1 vCPU-minutes.", "A calculation may also rest on runs that weren't added for it."]}}